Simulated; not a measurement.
{"film": "amorphous In–Ga–Zn oxide (In:Ga:Zn = 2:3:1)", "defect": "an oxygen vacancy", "method": "Plane-wave PAW DFT in VASP 6.6.1, with the potentials In_d, Ga_d_GW, Zn, O and H, at 450 eV, in a periodic amorphous cell of about 72 metal atoms, made self-consistent at the one k-point (¼, ¼, ¼). Each run begins with a rough one in PBEsol, which in a charged cell gives a BRMIX warning, as it starts from neutral atoms. Every run is a single point at a structure that r²SCAN relaxed in our DFT code, in a cell that a learned potential had quenched. A defect's structure is a minimum from a search about one site. It needn't be the lowest there, nor its charge the stable one. The cell has one defect for about 100 O, and a uniform background cancels any charge. Its O are matched to the perfect film's by the least movement, which also names any vacant site, and a distance from the defect is from the nearest of that site and its H. The O K edge is the absorption of X-rays by one O's 1s electron, in the dipole approximation, as the mean of three polarisations. The cell is made self-consistent, without spin, with a whole 1s electron or half of one taken from that O and from the cell, in the meta-GGA r²SCAN or LAK. With that density held, the empty levels are found at four special k-points. A line's energy is its level, plus the cost in total energy of the whole hole in the same functional, plus one constant for each method, which puts crystalline ZnO's highest peak at 537.6 eV, the median of seven published spectra, which span 1.1 eV. Lines are Gaussians, 1 eV wide at half height, and there are no vibrations or excitations of a second electron. Everything is for 528 to 548 eV. The edge is where the cross-section first reaches 0.25 Mb, the mean energy is weighted by it, and a peak is a maximum that stands out by 3% of the highest. An initial-state shift is the depth of r²SCAN's 1s level with no hole, less the mean in the perfect cell. For that, the levels of the half of the atoms that lie furthest from the defect are aligned with the perfect cell's. The O is the hydroxyl's, or at a vacancy the one within 4 Å whose level the vacancy changes most, up or down. It's compared with the O at the same site of the perfect film. A film's spectrum would be the mean over all its O. In, Ga and Zn count as bonded to O within 2.65, 2.35 and 2.5 Å, and to H within 2.45, 2.2 and 2.25, and H to O within 1.3.", "film's_making": "The film is modelled by 8 cubic, periodic and stoichiometric cells of 174 atoms, with no surface and no hydrogen of their own. A learned potential cooled each from a melt, at 10 K/ps from 1,900 to 700 K, at no pressure. r²SCAN relaxed the cells to zero pressure, though a cube keeps a shear stress of about 1 GPa, and aged them: it put a vacancy (neutral, and +2) or a proton at each O, or a hydride beside each metal atom, relaxed, undid that and relaxed again, and kept any form that was over 0.04 eV lower with no O–O or metal–metal bond. A wider search can still find lower ones. A sputtered or ALD film isn't made so, and its structure may differ.", "known_errors": "At three sites in r²SCAN with a whole hole, a 3×3×3 mesh in place of the four k-points changed the cross-section by 1% on average, and moved the edge and peaks by at most 0.1 eV, though a faint peak can come or go. No larger cell was tried, and no second code has repeated a spectrum.", "lab_check": "Six measured peaks of crystalline β-Ga₂O₃, In₂O₃ and Mg(OH)₂ were compared with our nearest ones. On the scale that we had fixed beforehand, from the highest peaks of ZnO and MgO, r²SCAN's with a whole hole were 1.0 eV off on average, or 30% of the peaks' spacing, which misses our bar of 15%. That matched different peaks of MgO, so after seeing the spectra we set the scale here on ZnO alone. On it the miss is 0.5 eV (15%) with a whole hole in either functional, which is no fresh test. Half a hole does as well on the oxides, but gives no separate first peak in the hydroxide. The heights weren't checked, and we found no measured spectrum of a film like these or of a defect.", "series": "O K edges: oxygen vacancies in amorphous In–Ga–Zn oxide (In:Ga:Zn = 2:3:1)", "cell": {"name": "cell 6, site 72", "atoms_with_no_defect": "In24 Ga36 Zn12 O102", "side_Å": 13.13, "film's_density_g/cm³": 5.81}, "charge": "0", "metals_about_the_vacant_site_in_the_perfect_film": "InGa2", "atoms_within_4_Å_of_the_defect_or_described_below,_by_their_numbers_in_this_cell,_xyz_in_Å": "the vacant site: 0.00 0.00 0.00; Ga 54: -1.17 -0.74 0.74; Ga 46: -0.41 0.57 -1.43; In 16: 2.04 -0.94 0.63; O 85: 0.33 -1.58 1.80; O 116: -0.98 2.32 -1.16; O 78: 1.07 0.59 -2.58; O 151: 2.27 -1.42 -1.36; O 114: -2.29 -2.02 -0.07; O 149: -1.85 -0.06 -2.47; O 142: -2.43 -0.24 2.07; O 140: 3.23 0.81 0.26; Ga 47: -3.11 -0.84 -1.31; O 166: 1.53 3.19 -0.64; O 143: -3.49 0.80 -0.49; O 147: 0.35 1.06 3.46; O 159: 2.49 -0.31 2.74; Ga 42: 0.72 -0.79 3.63; In 15: 2.60 2.17 -2.05; Ga 32: 2.21 -1.00 -3.13", "O": "atom 151", "is": "the most changed O within 4 Å", "neighbours_(and_how_many_O_each_metal_has)": "Ga at 1.82 Å (5 O), Ga at 1.86 Å (5 O), In at 2.07 Å (5 O)", "from_the_defect_Å": 3.01, "in_the_perfect_film": "Ga at 1.81 Å (5 O), Ga at 1.83 Å (5 O), In at 2.09 Å (6 O)", "moved_from_there_Å": 0.15, "initial-state_shift_in_r²SCAN_eV": -0.46, "of_which_the_change_from_the_perfect_film_eV": 0.32, "absorption_in_the_perfect_film": {"cross-section_in_Mb_at_every_0.5_eV_from_528_eV": {"r²SCAN, whole hole": "0.00 0.00 0.00 0.00 0.00 0.01 0.03 0.09 0.18 0.29 0.44 0.63 0.82 0.75 0.62 0.64 0.62 0.64 0.68 0.67 0.69 0.78 0.87 0.86 0.78 0.75 0.76 0.77 0.78 0.68 0.59 0.56 0.47 0.40 0.36 0.32 0.29 0.29 0.32 0.34 0.35", "r²SCAN, half a hole": "0.00 0.00 0.00 0.00 0.01 0.03 0.07 0.12 0.19 0.28 0.37 0.52 0.71 0.76 0.70 0.63 0.60 0.64 0.66 0.66 0.72 0.83 0.94 1.00 0.96 0.91 0.87 0.85 0.86 0.88 0.90 0.79 0.65 0.56 0.48 0.40 0.37 0.38 0.40 0.39 0.39", "LAK, whole hole": "0.00 0.00 0.00 0.00 0.00 0.01 0.04 0.11 0.19 0.29 0.44 0.63 0.80 0.75 0.61 0.58 0.57 0.62 0.65 0.62 0.65 0.77 0.87 0.85 0.75 0.70 0.73 0.77 0.76 0.64 0.57 0.52 0.44 0.39 0.36 0.31 0.28 0.29 0.32 0.34 0.34"}, "peaks_in_eV_(and_Mb)": {"r²SCAN, whole hole": "534.1 (0.83), 539.2 (0.88), 541.8 (0.78)", "r²SCAN, half a hole": "534.4 (0.76), 539.5 (1.00), 542.9 (0.90)", "LAK, whole hole": "534.1 (0.81), 536.9 (0.65), 539.1 (0.88), 541.7 (0.78)"}, "edge_eV": {"r²SCAN, whole hole": 532.35, "r²SCAN, half a hole": 532.34, "LAK, whole hole": 532.33}, "mean_energy_eV": {"r²SCAN, whole hole": 539.32, "r²SCAN, half a hole": 539.77, "LAK, whole hole": 539.3}}, "absorption_with_the_defect": {"cross-section_in_Mb_at_every_0.5_eV_from_528_eV": {"r²SCAN, whole hole": "0.00 0.00 0.00 0.00 0.00 0.03 0.12 0.24 0.29 0.30 0.35 0.51 0.73 0.73 0.59 0.59 0.68 0.70 0.70 0.70 0.71 0.71 0.75 0.79 0.74 0.68 0.73 0.77 0.77 0.69 0.56 0.50 0.46 0.42 0.37 0.34 0.31 0.30 0.31 0.35 0.37", "r²SCAN, half a hole": "0.00 0.00 0.00 0.00 0.02 0.08 0.20 0.29 0.31 0.31 0.31 0.42 0.63 0.75 0.67 0.61 0.62 0.66 0.72 0.76 0.76 0.77 0.86 0.93 0.86 0.81 0.84 0.84 0.86 0.86 0.79 0.71 0.63 0.56 0.49 0.43 0.38 0.37 0.39 0.41 0.42", "LAK, whole hole": "0.00 0.00 0.00 0.00 0.01 0.05 0.14 0.25 0.28 0.30 0.36 0.52 0.70 0.69 0.57 0.57 0.65 0.68 0.68 0.66 0.66 0.69 0.74 0.78 0.71 0.64 0.70 0.77 0.76 0.65 0.53 0.48 0.44 0.41 0.36 0.33 0.31 0.30 0.32 0.35 0.37"}, "peaks_in_eV_(and_Mb)": {"r²SCAN, whole hole": "534.2 (0.77), 539.5 (0.79), 541.8 (0.78)", "r²SCAN, half a hole": "534.5 (0.75), 539.5 (0.93), 542.2 (0.87)", "LAK, whole hole": "534.2 (0.72), 536.6 (0.68), 539.5 (0.78), 541.7 (0.77)"}, "edge_eV": {"r²SCAN, whole hole": 531.57, "r²SCAN, half a hole": 531.22, "LAK, whole hole": 531.53}, "mean_energy_eV": {"r²SCAN, whole hole": 539.25, "r²SCAN, half a hole": 539.6, "LAK, whole hole": 539.25}}, "change_from_the_perfect_film_eV": {"edge": {"r²SCAN, whole hole": -0.78, "r²SCAN, half a hole": -1.12, "LAK, whole hole": -0.8}, "mean energy": {"r²SCAN, whole hole": -0.07, "r²SCAN, half a hole": -0.17, "LAK, whole hole": -0.05}}, "run_times": ["r²SCAN ground state, with core levels and field gradients, in VASP, 2 runs (173 to 174 atoms): 623 to 828 s each on 16 vCPUs (AMD EPYC, Intel Xeon).", "r²SCAN single point with a core hole, and its absorption at that density, in VASP, 2 runs (173 to 174 atoms): 3,300 to 4,880 s each on 16 vCPUs (AMD EPYC).", "r²SCAN single point with half a core hole, and its absorption at that density, in VASP, 2 runs (173 to 174 atoms): 4,541 to 4,775 s each on 16 vCPUs (AMD EPYC).", "LAK single point with a core hole, and its absorption at that density, in VASP, 2 runs (173 to 174 atoms): 2,469 to 3,144 s each on 16 vCPUs (AMD EPYC, Intel Xeon).", "LAK ground state, with core levels and field gradients, in VASP, 2 runs (173 to 174 atoms): 838 to 1,149 s each on 16 vCPUs (AMD EPYC, Intel Xeon)."]}